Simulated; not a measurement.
{"formula": "Li2O", "space_group": "P4_2/mnm", "property": "band gap", "method": {"name": "HSE06, without phonons or spin–orbit coupling, but for the values that name the coupling", "program": "dft", "known_error": "In our tests on four oxides of alkali or alkaline-earth metals to which it gave over 4 eV, HSE06 was 1.0 to 1.7 eV narrower than the measured band gap."}, "notes": ["In hindsight, the tests on four oxides probably overstate HSE06's error by about a fifth, since for Li₂O and CaO they set its indirect gap against a measured one that is probably direct. With its direct gaps for those two, HSE06 is about 0.8 to 1.35 eV too narrow."], "structure": {"cell": {"a": 4.278, "c": 3.06}, "sites": [["Li", "4f", 0.3122, 0.3122, 0], ["O", "2a", 0, 0, 0]], "relaxed_in": "r²SCAN", "starting_structure": "a calculated one from the Open Quantum Materials Database"}, "values": {"band_gap_eV": 5.21, "gap_type": "direct", "valence_top_at": "Γ", "conduction_bottom_at": "Γ", "least_direct_gap_eV": 5.21, "band_gap_with_spin_orbit_eV": 5.21}, "measured": ["Measured on Li2O (Fm-3m): band gap 8.0 eV (single crystal).", "Measured on Li2O (Fm-3m): optical gap 6.6 eV (optical absorption)."], "ground_state": {"method": "r²SCAN", "program": "dft", "energy_above_hull_meV_per_atom": 73, "band_gap_eV": 4.24, "magnetic_order": "none"}, "notes_on_the_results": {"notes": ["Spin–orbit coupling doesn't change the gap in r²SCAN on this structure, and so is taken not to change HSE06's.", "The remaining notes are on the crystal's structure and ground state.", "The crystal lies 73 meV per atom above another structure of this formula, a measured one (COD 4121514) in space group Fm-3m."]}, "run_times": {"this_property": ["HSE06 single point with band energies (6 atoms, 108 k-points, bands at 1 k-point): 7 s on 16 vCPUs (AMD EPYC).", "r²SCAN+SOC single point with band energies (6 atoms, 160 k-points, with a search for the band edges over many further k-points): 5 s on 16 vCPUs (AMD EPYC).", "Together these used 3.2 vCPU-minutes.", "Of these, the runs added for a study of the band edges with spin–orbit coupling (methods run: r²SCAN+SOC) used 80 vCPU-seconds.", "A calculation may also rest on runs that weren't added for it."]}}